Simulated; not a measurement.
{"material": "amorphous Hf₂Tb₂O₇ on monolayer MoS₂", "family": "amorphous insulators on monolayer channels", "design": {"channel": "MoS2", "host": "Hf", "guest": "Tb", "share": 0.5, "nitrogen": 0}, "what": "one periodic stack of amorphous Hf₂Tb₂O₇ and monolayer MoS₂, with two interfaces", "formula": "Hf20Mo12Tb20H8O74S24", "method": "A stack is periodic, with one perfect trigonal prismatic sheet of 12 formula units between the two faces of a film of the insulator. The film was melted and quenched alone by the learned potential PET-MAD, with every mass set to 25 u, and four hydrogens on each face, which extra anions balance (two H₂O in an oxide). Restraints kept it within 21 Å, the anions apart, and each hydrogen on an anion near its face. That potential, with D3's dispersion, laid the sheet on the film and set the stack's height. Then r²SCAN+rVV10 relaxed its atoms for up to about eight steps at Γ, and r²SCAN at one other k-point lined up the sheet and the film's middle by the potentials at their atoms. The insulator's edges are medians over 6 cells of the glass alone, which PET-MAD quenched and r²SCAN relaxed. They are from PBE0 with 1/ε∞ of exact exchange, in one snapshot of PET-MAD's zero-point and 300 K vibrations. The sheet is cut from the 2H crystal, as r²SCAN+rVV10 relaxes that. Its edges are the free sheet's in HSE06, each moved as spin–orbit coupling moves r²SCAN's. The code is our DFT code, but for the crystal, the spin–orbit shifts and the glass's ε∞, which are VASP's.", "check_against_measurements": {"summary": "This method failed its check, against 20 barriers for holes by photoemission on MoS₂ and WS₂ of one or more layers. A change of insulator was 1.31 eV off (root mean square), where 0.5 was allowed and predicting no change gives 1.28. The values were 1.0 eV off, and the worst, one each of TiO₂ and ZnO, 2.5 eV. Three changes of channel on silica were 0.95 eV off, against 0.57. Six conduction edges by internal photoemission were from 0.4 eV too low to 1.4 eV too high. These figures are from before hydrogen was tethered to the anions in the melt. The channel's gap, which the barrier for electrons subtracts, is unchecked, as are the density, the permittivity and the bonds.", "properties": {}}, "known_limit": "Where our DFT code holds a lanthanide's 4f shell in the core, it uses pslibrary's PAW files with an added f projector. That projector was set by agreement with VASP, so a repeat in VASP isn't wholly independent.", "caveats": ["The barriers rest on the dipoles of the film's faces, which the potential and the assumed amount of hydrogen set, and the standard errors leave that out. The potential feels no long-range field, and nothing keeps a film unpolarised. So a stack's barriers are for the film's middle, between faces whose own can differ by 2 eV. An insulator that is grown on a sheet may meet it quite differently, and its screening of the sheet's gap isn't included.", "A stack has a gap if r²SCAN gives it over 0.3 eV at its one k-point. The others are averaged in, and the mean is unsound if they are the majority.", "The learned potential treated Tb as Y. DFT has Tb with its 4f shell in the core, so the edges leave out any 4f levels.", "By our own rule, a cell is partly crystallised if its cations' strongest Bragg peak is over half a perfect crystal's. Glassy ones have 0.15 to 0.4 of it, and some lie between.", "The hybrid's gaps of these glasses can miss those of real films by about 2 eV either way. Silica's is 9.9 eV against a measured 8.9 (Afanas'ev and Stesmans, 2000).", "The quick quench leaves defects in some films, such as molecules of water, or silicon with under four anions."], "against_photoemission": "This very pair wasn't compared. In the check's Hf₀.₆₄Al₀.₃₆O₁.₈₂ on multilayer MoS₂, the barrier for holes is 0.34 eV below one group's measured value. In the check's HfO₂ on multilayer MoS₂, the barrier for holes is 0.19 eV above the median of 2 series of measurements (whose values span 0.2 eV). This design may miss by another amount.", "this_stack": {"electron_barrier_ev": 3.019, "hole_barrier_ev": 0.907, "r2scan_gap_at_one_k_point_ev": 1.972}, "mean_of_all_stacks": {"electron_barrier_ev": 3.179, "hole_barrier_ev": 0.745, "percent_with_a_gap": 100.0}, "partly_crystallised": false, "strongest_bragg_peak_of_the_cations": 0.22, "closest_pair_across_without_hydrogen": {"atoms": "S–O", "angstrom": 2.78}, "hydrogens_on_no_anion": 0, "oxygens_with_two_or_more_hydrogens": 0, "quench_ps": 13.8, "structure_from_learned_potential": {"lattice_angstrom": [[11.0, 0.0, 0.0], [-5.5, 9.526, 0.0], [0.0, 0.0, 24.008]], "sites_fractional": [["Mo", 0.1639, 0.6542, 0.0486], ["S", 0.8339, 0.3219, 0.9847], ["S", 0.8352, 0.3259, 0.1136], ["Mo", 0.331, 0.9871, 0.0498], ["S", 0.9988, 0.6556, 0.9834], ["S", 0.9986, 0.6558, 0.1134], ["Mo", 0.1654, 0.155, 0.0492], ["S", 0.8324, 0.8235, 0.9841], ["S", 0.8313, 0.819, 0.114], ["Mo", 0.3314, 0.4893, 0.0487], ["S", 0.9988, 0.1553, 0.9852], ["S", 0.0017, 0.1575, 0.1154], ["Mo", 0.4977, 0.8216, 0.0491], ["S", 0.1652, 0.4882, 0.9841], ["S", 0.1672, 0.4904, 0.1139], ["Mo", 0.4999, 0.3221, 0.0491], ["S", 0.1658, 0.9885, 0.9845], ["S", 0.1624, 0.9862, 0.1135], ["Mo", 0.6654, 0.655, 0.0484], ["S", 0.3331, 0.3224, 0.984], ["S", 0.3329, 0.3236, 0.1133], ["Mo", 0.8352, 0.9888, 0.0507], ["S", 0.4975, 0.6547, 0.9835], ["S", 0.4982, 0.6548, 0.1134], ["Mo", 0.6686, 0.1568, 0.0501], ["S", 0.3294, 0.8219, 0.985], ["S", 0.3285, 0.8189, 0.1133], ["Mo", 0.8337, 0.4897, 0.0485], ["S", 0.5001, 0.1538, 0.9852], ["S", 0.5004, 0.1559, 0.1138], ["Mo", 0.9974, 0.8206, 0.0484], ["S", 0.6659, 0.4874, 0.984], ["S", 0.6662, 0.4894, 0.1133], ["Mo", 0.0006, 0.3233, 0.0497], ["S", 0.6718, 0.992, 0.987], ["S", 0.667, 0.9882, 0.114], ["O", 0.5708, 0.1497, 0.7001], ["O", 0.9551, 0.712, 0.8187], ["Hf", 0.5493, 0.7869, 0.3314], ["O", 0.2143, 0.3411, 0.3924], ["O", 0.3654, 0.7198, 0.2813], ["Hf", 0.2304, 0.6167, 0.7751], ["O", 0.5205, 0.3345, 0.6769], ["Hf", 0.9018, 0.5493, 0.7571], ["O", 0.0627, 0.305, 0.2788], ["O", 0.5697, 0.3068, 0.2801], ["Tb", 0.4327, 0.5199, 0.8598], ["O", 0.3868, 0.8102, 0.7371], ["Hf", 0.2258, 0.4504, 0.3257], ["O", 0.5362, 0.1847, 0.5841], ["O", 0.7135, 0.3645, 0.7858], ["Tb", 0.048, 0.1283, 0.4352], ["O", 0.6901, 0.0344, 0.5779], ["O", 0.5173, 0.1653, 0.3891], ["Hf", 0.4735, 0.1088, 0.2461], ["O", 0.2865, 0.1392, 0.4482], ["Tb", 0.1782, 0.7583, 0.3163], ["O", 0.7548, 0.274, 0.4702], ["O", 0.3424, 0.4191, 0.5184], ["O", 0.2148, 0.4781, 0.7138], ["O", 0.7274, 0.5006, 0.6184], ["Hf", 0.2981, 0.0546, 0.3775], ["O", 0.621, 0.6771, 0.6008], ["O", 0.4268, 0.3692, 0.7986], ["Hf", 0.8399, 0.1981, 0.5283], ["Tb", 0.6775, 0.0748, 0.4086], ["Tb", 0.0655, 0.8417, 0.4893], ["O", 0.52, 0.9135, 0.8951], ["Hf", 0.488, 0.9722, 0.5596], ["O", 0.4228, 0.581, 0.3584], ["O", 0.0355, 0.2534, 0.572], ["Tb", 0.9577, 0.4458, 0.4155], ["O", 0.2331, 0.7803, 0.8225], ["O", 0.6647, 0.6575, 0.8636], ["Tb", 0.1766, 0.9011, 0.7651], ["Hf", 0.4548, 0.9037, 0.8182], ["Tb", 0.2174, 0.2953, 0.7515], ["O", 0.0559, 0.0268, 0.5178], ["O", 0.7826, 0.6314, 0.7304], ["Hf", 0.9231, 0.0412, 0.7057], ["Tb", 0.5122, 0.2352, 0.4803], ["Tb", 0.8196, 0.2323, 0.7699], ["O", 0.5756, 0.6672, 0.4582], ["O", 0.4674, 0.9355, 0.2122], ["O", 0.158, 0.0846, 0.3335], ["O", 0.3976, 0.9333, 0.6366], ["O", 0.016, 0.3132, 0.473], ["Hf", 0.6967, 0.3144, 0.6446], ["O", 0.1638, 0.5468, 0.5928], ["Tb", 0.3418, 0.7868, 0.4603], ["Tb", 0.1643, 0.1688, 0.2467], ["O", 0.3295, 0.3884, 0.2671], ["Hf", 0.6545, 0.349, 0.3528], ["O", 0.4201, 0.0683, 0.8073], ["O", 0.1207, 0.5497, 0.3488], ["O", 0.3158, 0.2282, 0.5983], ["O", 0.8439, 0.3563, 0.5806], ["O", 0.5033, 0.0298, 0.4798], ["Tb", 0.7505, 0.661, 0.4169], ["Tb", 0.0371, 0.3686, 0.6519], ["O", 0.9905, 0.1837, 0.7727], ["O", 0.2128, 0.8538, 0.404], ["O", 0.6481, 0.0157, 0.7824], ["O", 0.2998, 0.1282, 0.7273], ["Tb", 0.7913, 0.7777, 0.789], ["O", 0.9299, 0.026, 0.2607], ["O", 0.8995, 0.0899, 0.3672], ["O", 0.9658, 0.8866, 0.4111], ["Hf", 0.5054, 0.2524, 0.7646], ["O", 0.3536, 0.9833, 0.3065], ["O", 0.3217, 0.1258, 0.2155], ["Tb", 0.6805, 0.819, 0.5283], ["Hf", 0.8556, 0.1535, 0.293], ["O", 0.0146, 0.7984, 0.2968], ["O", 0.8179, 0.1451, 0.6857], ["Hf", 0.9384, 0.9108, 0.3272], ["Hf", 0.3753, 0.1183, 0.6492], ["O", 0.6268, 0.4399, 0.519], ["O", 0.2565, 0.8551, 0.5339], ["O", 0.8233, 0.5267, 0.3795], ["O", 0.7994, 0.0337, 0.4772], ["O", 0.4199, 0.6816, 0.8195], ["O", 0.7236, 0.1826, 0.2346], ["O", 0.8725, 0.405, 0.6951], ["O", 0.4714, 0.7932, 0.5338], ["Hf", 0.8351, 0.5395, 0.5406], ["Tb", 0.1733, 0.7564, 0.6199], ["Tb", 0.5853, 0.9468, 0.6939], ["O", 0.9958, 0.9374, 0.7558], ["Hf", 0.177, 0.4457, 0.5258], ["Hf", 0.4084, 0.4879, 0.4348], ["O", 0.6576, 0.9895, 0.3117], ["O", 0.7316, 0.8563, 0.7144], ["O", 0.7258, 0.7694, 0.3391], ["Tb", 0.8068, 0.7263, 0.6474], ["O", 0.1037, 0.2033, 0.6709], ["O", 0.913, 0.9544, 0.6272], ["O", 0.993, 0.5905, 0.4845], ["O", 0.0919, 0.6947, 0.7166], ["O", 0.2601, 0.5644, 0.4586], ["O", 0.0156, 0.4792, 0.7964], ["O", 0.7956, 0.2724, 0.3522], ["O", 0.1724, 0.9695, 0.6335], ["O", 0.9692, 0.7056, 0.5892], ["O", 0.5085, 0.8533, 0.3991], ["Tb", 0.5054, 0.4478, 0.591], ["O", 0.5446, 0.4212, 0.4056], ["O", 0.2121, 0.4261, 0.8287], ["Hf", 0.103, 0.0971, 0.5948], ["O", 0.8303, 0.7135, 0.5028], ["H", 0.4229, 0.4048, 0.2702], ["H", 0.7689, 0.262, 0.2098], ["H", 0.3959, 0.7864, 0.249], ["H", 0.559, 0.9515, 0.2012], ["H", 0.0074, 0.7045, 0.8495], ["H", 0.1144, 0.3883, 0.8383], ["H", 0.7163, 0.6416, 0.8925], ["H", 0.5086, 0.8307, 0.913]]}, "structure_after_r2scan": {"lattice_angstrom": [[11.0, 0.0, 0.0], [-5.5, 9.526, 0.0], [0.0, 0.0, 24.008]], "sites_fractional": [["Mo", 0.1763, 0.6204, 0.0489], ["S", 0.8442, 0.2868, 0.9836], ["S", 0.8452, 0.2893, 0.1133], ["Mo", 0.3438, 0.9539, 0.0491], ["S", 0.0107, 0.621, 0.9832], ["S", 0.0096, 0.6203, 0.1139], ["Mo", 0.1782, 0.1209, 0.0488], ["S", 0.8444, 0.7892, 0.9844], ["S", 0.844, 0.7856, 0.1146], ["Mo", 0.3425, 0.4539, 0.0488], ["S", 0.0099, 0.1196, 0.9845], ["S", 0.014, 0.1227, 0.1151], ["Mo", 0.5096, 0.7882, 0.0496], ["S", 0.1764, 0.4545, 0.9836], ["S", 0.1771, 0.4542, 0.1143], ["Mo", 0.5105, 0.2886, 0.0484], ["S", 0.1778, 0.954, 0.9836], ["S", 0.1765, 0.953, 0.1138], ["Mo", 0.677, 0.621, 0.0488], ["S", 0.3436, 0.288, 0.9831], ["S", 0.3441, 0.289, 0.1134], ["Mo", 0.8451, 0.9543, 0.0507], ["S", 0.5081, 0.6208, 0.9842], ["S", 0.5097, 0.6203, 0.1141], ["Mo", 0.6778, 0.1214, 0.0492], ["S", 0.3426, 0.7865, 0.9843], ["S", 0.3411, 0.7856, 0.1139], ["Mo", 0.8437, 0.4544, 0.0482], ["S", 0.511, 0.1209, 0.9839], ["S", 0.511, 0.1235, 0.1135], ["Mo", 0.0106, 0.7873, 0.0486], ["S", 0.6771, 0.4551, 0.9831], ["S", 0.6773, 0.4544, 0.1136], ["Mo", 0.0113, 0.2876, 0.0489], ["S", 0.6805, 0.9546, 0.986], ["S", 0.6772, 0.9547, 0.1149], ["O", 0.573, 0.1653, 0.7035], ["O", 0.9504, 0.736, 0.8152], ["Hf", 0.5432, 0.7906, 0.3307], ["O", 0.208, 0.3476, 0.3909], ["O", 0.3594, 0.7229, 0.2802], ["Hf", 0.2177, 0.6467, 0.772], ["O", 0.524, 0.3481, 0.6761], ["Hf", 0.8934, 0.5607, 0.7596], ["O", 0.0589, 0.3092, 0.2771], ["O", 0.5639, 0.309, 0.2794], ["Tb", 0.42, 0.5321, 0.86], ["O", 0.3784, 0.8378, 0.7374], ["Hf", 0.2217, 0.4565, 0.3241], ["O", 0.5376, 0.1969, 0.5844], ["O", 0.7139, 0.3894, 0.7888], ["Tb", 0.046, 0.1365, 0.4353], ["O", 0.6863, 0.0405, 0.5766], ["O", 0.515, 0.1718, 0.3884], ["Hf", 0.4715, 0.1106, 0.2456], ["O", 0.2806, 0.1431, 0.4471], ["Tb", 0.1712, 0.7633, 0.3161], ["O", 0.7539, 0.2787, 0.4704], ["O", 0.3389, 0.419, 0.5176], ["O", 0.2021, 0.488, 0.7224], ["O", 0.7306, 0.5093, 0.6174], ["Hf", 0.2963, 0.0618, 0.3765], ["O", 0.6171, 0.6825, 0.5996], ["O", 0.433, 0.4065, 0.7936], ["Hf", 0.8399, 0.2056, 0.5286], ["Tb", 0.6752, 0.0801, 0.4084], ["Tb", 0.0643, 0.8542, 0.4887], ["O", 0.5174, 0.9326, 0.8934], ["Hf", 0.4854, 0.9835, 0.5583], ["O", 0.4185, 0.5845, 0.3573], ["O", 0.0354, 0.261, 0.5742], ["Tb", 0.9564, 0.4508, 0.4161], ["O", 0.2269, 0.8232, 0.8188], ["O", 0.6554, 0.6907, 0.8642], ["Tb", 0.1551, 0.9158, 0.7526], ["Hf", 0.4441, 0.9352, 0.8176], ["Tb", 0.2024, 0.2997, 0.7577], ["O", 0.058, 0.0397, 0.5198], ["O", 0.783, 0.6484, 0.729], ["Hf", 0.9102, 0.057, 0.7026], ["Tb", 0.5093, 0.2438, 0.4788], ["Tb", 0.7889, 0.2321, 0.7686], ["O", 0.5683, 0.6714, 0.4585], ["O", 0.4702, 0.9387, 0.2097], ["O", 0.1543, 0.0906, 0.3333], ["O", 0.3976, 0.9472, 0.636], ["O", 0.0158, 0.3199, 0.4749], ["Hf", 0.6988, 0.3222, 0.6439], ["O", 0.166, 0.5549, 0.5943], ["Tb", 0.3352, 0.7914, 0.4603], ["Tb", 0.1606, 0.1704, 0.2473], ["O", 0.3256, 0.3916, 0.2658], ["Hf", 0.6511, 0.355, 0.3518], ["O", 0.4567, 0.1207, 0.8131], ["O", 0.1183, 0.5559, 0.3489], ["O", 0.3135, 0.2302, 0.5998], ["O", 0.8487, 0.3662, 0.5813], ["O", 0.5012, 0.0365, 0.4784], ["Tb", 0.7458, 0.6648, 0.4182], ["Tb", 0.0349, 0.3821, 0.6551], ["O", 0.9686, 0.2015, 0.7688], ["O", 0.2085, 0.8619, 0.4032], ["O", 0.6379, 0.0093, 0.7808], ["O", 0.3043, 0.1497, 0.7313], ["Tb", 0.7827, 0.7947, 0.7864], ["O", 0.9245, 0.0307, 0.2606], ["O", 0.8937, 0.0969, 0.3665], ["O", 0.9602, 0.8947, 0.4114], ["Hf", 0.5085, 0.2859, 0.7639], ["O", 0.3501, 0.9873, 0.3059], ["O", 0.3198, 0.1239, 0.2124], ["Tb", 0.6764, 0.8279, 0.5279], ["Hf", 0.8511, 0.159, 0.2928], ["O", 0.0066, 0.8047, 0.2962], ["O", 0.8036, 0.1581, 0.6811], ["Hf", 0.9305, 0.9157, 0.3275], ["Hf", 0.3756, 0.129, 0.6523], ["O", 0.6327, 0.4512, 0.5167], ["O", 0.257, 0.8709, 0.5343], ["O", 0.8193, 0.5304, 0.38], ["O", 0.8005, 0.0421, 0.477], ["O", 0.3796, 0.679, 0.8227], ["O", 0.7161, 0.1899, 0.2335], ["O", 0.8675, 0.4159, 0.6984], ["O", 0.4646, 0.8008, 0.5348], ["Hf", 0.8382, 0.5513, 0.5404], ["Tb", 0.1747, 0.7658, 0.6189], ["Tb", 0.5764, 0.9535, 0.6913], ["O", 0.9875, 0.9666, 0.7562], ["Hf", 0.1774, 0.4508, 0.5275], ["Hf", 0.4026, 0.4927, 0.434], ["O", 0.6524, 0.9922, 0.3091], ["O", 0.7244, 0.8663, 0.7096], ["O", 0.7199, 0.7745, 0.3402], ["Tb", 0.8064, 0.7375, 0.645], ["O", 0.0997, 0.2159, 0.6728], ["O", 0.9117, 0.9671, 0.6262], ["O", 0.9954, 0.6023, 0.484], ["O", 0.0878, 0.7006, 0.7141], ["O", 0.256, 0.5673, 0.4595], ["O", 0.023, 0.5196, 0.8034], ["O", 0.7913, 0.2777, 0.3508], ["O", 0.1685, 0.9748, 0.6468], ["O", 0.9723, 0.72, 0.588], ["O", 0.5024, 0.8573, 0.3981], ["Tb", 0.5078, 0.4529, 0.5895], ["O", 0.5389, 0.4243, 0.4058], ["O", 0.1958, 0.3629, 0.8488], ["Hf", 0.1015, 0.1105, 0.5965], ["O", 0.8285, 0.7241, 0.5042], ["H", 0.4209, 0.4096, 0.2689], ["H", 0.7601, 0.2809, 0.2158], ["H", 0.3907, 0.7887, 0.2477], ["H", 0.5655, 0.9576, 0.2067], ["H", 0.021, 0.7397, 0.8408], ["H", 0.1068, 0.3533, 0.8575], ["H", 0.7131, 0.6835, 0.8926], ["H", 0.5603, 0.8752, 0.8967]]}, "definitions": "The barrier for holes is the channel's valence edge less the insulator's, and that for electrons is the insulator's conduction edge less the channel's. By our own rule, the glass's valence edge passes over one filled level for every 20 anions, which in oxides usually puts it 0.2 to 0.7 eV under the highest, and with nitrogen can put it further. Its conduction edge passes over up to as many empty levels that are spread over fewer than ten atoms.", "run_times": ["r²SCAN and HSE06 on the channel in our DFT code, 2 runs (3 to 12 atoms): 8 to 30 s each on 16 vCPUs (AMD EPYC, Intel Xeon).", "melt, quench and vibrations of the glass with PET-MAD, 6 runs (99 atoms): 1,661 to 1,949 s each on 4 vCPUs (AMD EPYC).", "r²SCAN relaxation of the glass in our DFT code, 6 runs (99 atoms): 117 to 983 s each on 16 vCPUs (AMD EPYC, Intel Xeon).", "levels of the glass in our DFT code, once with HSE06 and twice with dielectric-dependent PBE0, 6 runs (99 atoms): 325 to 671 s each on 16 vCPUs (AMD EPYC, Intel Xeon).", "melt and quench of the film with PET-MAD, 16 runs (122 atoms): 697 to 2,411 s each on 4 vCPUs (AMD EPYC, Intel Xeon).", "relaxation of the sheet on the film with PET-MAD and D3, 16 runs (158 atoms): 283 to 1,664 s each on 4 vCPUs (AMD EPYC, Intel Xeon).", "r²SCAN+rVV10 relaxation of the stack in our DFT code, 16 runs (158 atoms): 76 to 209 s each on 16 vCPUs (AMD EPYC)."]}